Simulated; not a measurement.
{"formula": "CuCd2InS4", "space_group": "I-42m", "property": "Seebeck coefficient against doping and temperature", "of": {"carriers": "electrons"}, "method": {"name": "Boltzmann equation at a constant relaxation time, on HSE06's bands with spin–orbit coupling, as our own script fitted them to its levels and r²SCAN's", "program": "The DFT code and BoltzTraP2 26.3.1", "known_error": "In our tests on 16 doped crystals with gaps under 1 eV in r²SCAN, it missed 66 measured coefficients by 20 μV/K in the median, and nine in ten by under 70."}, "notes": ["BoltzTraP2 interpolated the bands from 145 k-points that symmetry leaves distinct, and misses further points near the edges by about 2 meV.", "Each mass is that of one parabolic band with as many electrons and the same conductivity or Seebeck coefficient.", "The values without an axis are for grains of all orientations side by side.", "While one sign of carrier conducts, the coefficient depends on how the relaxation time changes with energy, and not on its length. The second set of values has scattering in proportion to the density of states, which in doped crystals missed measurements by more, nearly always falling short, and sometimes had the wrong sign.", "The highest power factor is sought among the dopings of 10¹⁷ to 10²¹ per cm³ that give the coefficient the carriers' own sign, and leave the Fermi level within 0.5 eV of the gap.", "Doping only moves the Fermi level in the static crystal's bands, which is crude at 10²¹ per cm³. Phonon drag and polarons are left out, and whether the crystal can be so doped or so heated isn't calculated.", "The remaining notes are on the crystal's structure and ground state.", "r²SCAN puts Cu's and Ag's filled d levels too high, so such a compound's gap is typically 0.6 to 1.1 eV too narrow, and can close."], "caution": "Some of these results are doubtful; see the notes after them.", "values": {"net_doping_per_cm3": [1e+18, 1e+19, 1e+20, 1e+21], "seebeck_coefficient_microvolt_per_K": {"300 K": [-260, -99, -27, null], "600 K": [-352, -169, -54, null], "900 K": [-408, -219, -80, null]}, "seebeck_coefficient_with_scattering_by_density_of_states_microvolt_per_K": {"300 K": [-209, -62, -8, null], "600 K": [-295, -118, -18, null], "900 K": [-347, -160, -31, null]}, "seebeck_coefficient_by_axis_microvolt_per_K": {"a": {"300 K": [-260, -99, -27, null], "600 K": [-351, -169, -54, null], "900 K": [-408, -219, -80, null]}, "c": {"300 K": [-261, -99, -27, null], "600 K": [-352, -169, -54, null], "900 K": [-408, -219, -79, null]}}, "conductivity_over_relaxation_time_1e18_per_ohm_m_s": {"300 K": [0.17, 1.6, 11, null], "600 K": [0.15, 1.5, 11, null], "900 K": [0.14, 1.4, 11, null]}, "conductivity_over_relaxation_time_by_axis_1e18_per_ohm_m_s": {"a": {"300 K": [0.17, 1.6, 12, null], "600 K": [0.16, 1.5, 11, null], "900 K": [0.14, 1.4, 11, null]}, "c": {"300 K": [0.16, 1.5, 11, null], "600 K": [0.15, 1.4, 11, null], "900 K": [0.14, 1.3, 11, null]}}, "undoped_seebeck_coefficient_microvolt_per_K": {"900 K": -570}, "undoped_seebeck_coefficient_with_scattering_by_density_of_states_microvolt_per_K": {"900 K": -791}, "undoped_seebeck_coefficient_by_axis_microvolt_per_K": {"a": {"900 K": -569}, "c": {"900 K": -572}}, "undoped_conductivity_over_relaxation_time_1e18_per_ohm_m_s": {"900 K": 0.00089}, "undoped_conductivity_over_relaxation_time_by_axis_1e18_per_ohm_m_s": {"a": {"900 K": 0.00091}, "c": {"900 K": 0.00087}}, "undoped_carriers_of_each_sign_per_cm3": {"900 K": 5400000000000000.0}, "fermi_level_above_the_conduction_band_bottom_eV": {"300 K": [-0.01, 0.1, 0.39, null], "600 K": [-0.08, 0.07, 0.39, null], "900 K": [-0.17, 0.03, 0.37, null]}, "conductivity_mass_in_electron_masses": {"300 K": [0.17, 0.18, 0.25, null], "600 K": [0.18, 0.19, 0.25, null], "900 K": [0.2, 0.2, 0.26, null]}, "seebeck_mass_in_electron_masses": {"300 K": [0.16, 0.16, 0.19, null], "600 K": [0.17, 0.17, 0.2, null], "900 K": [0.17, 0.17, 0.2, null]}, "highest_power_factor_over_relaxation_time_1e10_W_per_m_K2_s": {"300 K": 1.6, "600 K": 4.3, "900 K": 7.7}, "doping_at_that_power_factor_per_cm3": {"300 K": 5e+18, "600 K": 2e+19, "900 K": 3e+19}, "seebeck_coefficient_at_that_power_factor_microvolt_per_K": {"300 K": -135, "600 K": -136, "900 K": -136}, "gap_of_these_bands_eV": 1.47}, "structure": {"cell": {"a": 5.68, "c": 11.516}, "sites": [["Cu", "2a", 0, 0, 0], ["Cd", "4d", 0, 0.5, 0.25], ["In", "2b", 0, 0, 0.5], ["S", "8i", 0.2372, 0.2372, 0.1152]], "relaxed_in": "r²SCAN", "starting_structure": "a calculated one, made by putting other elements into a structure from the Materials Project or the Crystallography Open Database and relaxing it with the learned potential PET-OMat"}, "ground_state": {"method": "r²SCAN", "program": "dft", "energy_above_hull_meV_per_atom": 11, "magnetic_order": "none"}, "notes_on_the_results": {"notes": ["The bands are r²SCAN's, corrected by a fit to HSE06's own levels at 53 k-points. Near the edges the fit misses a point that is left out of it by about 5 meV, on average.", "The bands have a gap of 1.47 eV, against a gap of 0.59 eV in r²SCAN with spin–orbit coupling.", "Within 0.3 eV of their bottom, the conduction bands have minima at Γ (one valley).", "The undoped values hang on the gap, and the coefficient above all on the assumption that electrons and holes have the same relaxation time. At 900 K they hold only for a perfect crystal, since a real one's defects can outnumber so few carriers. At 900 K the coefficient can be tens of μV/K off, since the sums count no state over 18 kT from the Fermi level. At 300 and 600 K the gap is too wide for the sums to give them.", "A null Seebeck coefficient at one doping is where the Fermi level would lie over 0.5 eV beyond the gap, which wasn't calculated."]}, "run_times": {"this_property": ["r²SCAN+SOC single point with band energies, 5 runs (8 atoms, 5×5×5 k-mesh): from 14 s (bands at 20 k-points) to 32 s (bands at 64 k-points) on 16 vCPUs, summing to 1.8 min.", "r²SCAN+SOC single point with band energies, 3 runs (8 atoms, 5×5×5 k-mesh): from 20 s to 25 s (both of those: bands at 4 k-points) on 4 vCPUs (AMD EPYC), summing to 67 s.", "Gaussian-process model of a hybrid's correction to the bands, 3 runs: 2 s each on 4 vCPUs (AMD EPYC), summing to 6 s.", "HSE06+SOC single point with band energies, 2 runs (8 atoms, 16 k-points, light settings): 3.1 min (bands at 28 k-points) and 3.2 min (bands at 20 k-points) on 16 vCPUs (AMD EPYC).", "BoltzTraP2, band interpolation and Boltzmann transport (8 atoms, 10 bands, 145 irreducible k-points): 7 s on 4 vCPUs (AMD EPYC).", "BoltzTraP2, band interpolation and search for valleys (8 atoms, 10 bands, 145 irreducible k-points): 8 s on 4 vCPUs (AMD EPYC).", "Together these used 2.3 vCPU-hours."]}}